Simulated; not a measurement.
{"formula": "Mn3Al2Ge", "space_group": "Cmmm", "property": "orbital make-up of the electronic states", "method": {"name": "r²SCAN, with Löwdin's projections of the states", "program": "our DFT code", "known_error": "In our tests on 61 crystals, our DFT code and VASP agreed within 0.05 eV on a centre and 1 point on a share nine times in ten, but another choice of orbitals often changes a share by 10 to 60% of itself, and typically moves a centre by 0.1 eV, or by 0.3 for an early metal's d and 0.7 for a metal's p."}, "notes": ["Our DFT code projects the states on free atoms' orbitals, made orthogonal by Löwdin's method, and our own script averages over energy, so counts and shares are approximate.", "A shell's centre is the mean energy of the middle 80% of its filled states, over all its element's atoms, and its marks are the means around their 10% and 90% points. Its count includes its share of the bonds, so a formally empty shell has one too.", "Energies are from the Fermi level, and states are counted down to −12 eV, or −17 for Al 3p, Ge 4s and Ge 4p. A shell may have gaps between its marks, so its centre is a mean and needn't be a level. Weight in a distant band can pull a mark far out, and the centre too.", "Densities of states are of both spins, and are converged to about 5%, except beside narrow peaks and in dips. Those at the Fermi level are averaged over about 0.1 eV, so beside a steep edge they take in its tail.", "The rest of the states lies in shells that aren't named, such as most elements' outer s, or in no orbital, as between the atoms. Most metals' empty p shells aren't projected on, so their neighbours' counts and shares take in part of that weight.", "The remaining notes are on the crystal's structure and ground state.", "r²SCAN can give a metal moments that are too large, or that the real one lacks, and can choose the wrong order.", "r²SCAN's large moments on Mn made several metals' volumes over 5% too large in our tests."], "caution": "The crystal's structure or ground state is in some doubt; see the notes after the results.", "structure": {"cell": {"a": 3.901, "b": 11.731, "c": 3.64}, "sites": [["Mn", "2a", 0, 0, 0], ["Mn", "4i", 0, 0.3339, 0], ["Al", "4j", 0, 0.1689, 0.5], ["Ge", "2c", 0.5, 0, 0.5]], "relaxed_in": "r²SCAN", "starting_structure": "a calculated one from the Alexandria database"}, "values": {"filled_shells": {"Mn 3d": {"electrons_per_atom": 5.8, "centre_eV": -2.61, "lower_mark_eV": -4.6, "upper_mark_eV": -0.9}, "Al 3p": {"electrons_per_atom": 2.5, "centre_eV": -4.07, "lower_mark_eV": -8.9, "upper_mark_eV": -1.0}, "Ge 4s": {"electrons_per_atom": 1.3, "centre_eV": -9.78, "lower_mark_eV": -11.7, "upper_mark_eV": -4.7}, "Ge 4p": {"electrons_per_atom": 3.2, "centre_eV": -4.37, "lower_mark_eV": -7.5, "upper_mark_eV": -1.3}}, "states_at_the_fermi_level_per_eV_per_atom": 0.42, "mean_states_per_eV_per_atom_in_ranges_from_the_fermi_level": {"−1.5 to 0 eV": 0.58, "−0.3 to 0 eV": 0.39, "0 to 0.3 eV": 0.48, "0 to 1.5 eV": 0.54}, "shares_at_the_fermi_level_percent": {"Mn 3d": 71, "Al 3p": 13, "Ge 4p": 6, "Ge 4s": 1, "the rest": 10}, "states_at_the_fermi_level_per_eV_per_atom_of_its_element": {"Mn 3d": 0.59, "Al 3p": 0.16, "Ge 4s": 0.013, "Ge 4p": 0.16}}, "ground_state": {"method": "r²SCAN", "program": "our DFT code", "energy_above_hull_meV_per_atom": 20, "magnetic_order": "antiferromagnetic"}, "notes_on_the_results": {"notes": ["Within 1.5 eV of the Fermi level the density of states, per eV and atom and averaged over about 0.1 eV, is highest (1.10) at −1.00 eV. Within 1.5 eV of the Fermi level it is lowest (0.29) at −0.40 eV.", "The remaining notes are on the crystal's structure and ground state.", "The crystal's relaxation moved far from the starting structure."]}, "run_times": {"this_property": ["Our DFT code, r²SCAN single point with density of states (12 atoms, 500 k-points, 2,916-point k-mesh for the density of states, spin-polarised): 39 s on 16 vCPUs (AMD EPYC)."]}}